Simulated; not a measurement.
{"formula": "MnGa2O4", "space_group": "Imma", "property": "relaxed structure and formation energy", "method": {"name": "r²SCAN+U (U = 1.7 eV on Mn)", "program": "dft", "known_error": "On oxides and halides with a U in our tests, it missed measured formation enthalpies by 0.03 eV per atom and volumes by 1% on average. Its competing phases and elements may have used any of our builds. Put on one zero, their energies agreed within 0.13 meV per atom in nine of ten, but about one magnetic run in fifty ended in another state."}, "notes": ["A learned potential took the relaxation's first steps, and DFT finished it. No distortion of lower symmetry was looked for, except any that an order of spins or orbitals brings, so the crystal may be unstable against one.", "The hull is built from a list of measured and predicted phases of these elements, in the same method. Most of those were relaxed by a learned potential and then loosely by DFT, which in a few left the potential's cell as it was.", "The energies of the metals with a U, and of O₂, F₂ and Cl₂, each have a shift that is fitted to measured formation enthalpies.", "A label such as Ga1 counts that element's sites, in the structure's order.", "The formation energy is relative to Mn's fitted energy, α-Ga and O₂'s fitted energy.", "Its gap is called direct or indirect in the zone of the magnetic cell, which is twice as large as the crystal's primitive cell and folds its bands.", "In our tests on oxides of divalent Mn or Ni, the gap in r²SCAN with a U was mostly too narrow, by up to 1.8 eV.", "r²SCAN+U can choose the wrong magnetic order, or give one to a crystal that really has none."], "caution": "Some of these results are doubtful; see the notes after them.", "values": {"formation_energy_eV_per_atom": -2.099, "energy_above_hull_meV_per_atom": 66, "band_gap_eV": 0.4, "gap_is_direct": true, "least_direct_gap_eV": 0.4, "density_g_per_cm3": 5.74, "volume_Å3_per_atom": 10.68, "magnetic_order": "antiferromagnetic", "kind_of_order_is_decided_in_this_method": true, "net_moment_μB_per_formula_unit": 0.0, "dimensions_of_bonding": 3, "is_polar": false, "nearest_neighbours_Å": {"Ga–O": 1.86, "Mn–O": 2.12}, "neighbours": {"Mn": "6 O (4 at 2.12 and 2 at 2.16 Å) [MnO₆ octahedron, angles 84 to 96°]", "Ga1": "6 O (2 at 1.96 and 4 at 2.05 Å) [GaO₆ octahedron, angles 85 to 95°]", "Ga2": "4 O (2 at 1.86 and 2 at 1.91 Å) [GaO₄ tetrahedron]", "O1": "2 Ga at 1.86 and 1.96 Å and 2 Mn at 2.12 Å", "O2": "3 Ga (1 at 1.91 and 2 at 2.05 Å) and 1 Mn at 2.16 Å"}, "shortest_distances_of_other_pairs_Å": {"Mn–Mn": 2.92, "Mn–Ga": 2.98, "Ga–Ga": 3.03}, "lowest_mixture_of_other_formulas": [{"formula": "Ga2O3", "space_group": "C2/m", "share_of_atoms": 0.714, "formation_energy_eV_per_atom": -2.176, "structure_is_from": "the Materials Project"}, {"formula": "MnO", "space_group": "Fm-3m", "share_of_atoms": 0.286, "formation_energy_eV_per_atom": -1.97, "structure_is_from": "the Materials Project"}], "energy_above_that_mixture_meV_per_atom": 18}, "structure": {"cell": {"a": 5.843, "b": 6.056, "c": 8.453}, "sites": [["Mn", "4c", 0.25, 0.25, 0.25], ["Ga", "4a", 0, 0, 0], ["Ga", "4e", 0, 0.25, 0.638], ["O", "8h", 0, 0.0026, 0.7681], ["O", "8i", 0.2357, 0.25, 0.995]], "relaxed_in": "r²SCAN+U (U = 1.7 eV on Mn)", "before_relaxation": {"source": "a guess, made by putting other elements into another crystal's structure, and relaxing or resizing it with learned potentials", "space_group": "Imma", "cell": {"a": 5.87, "b": 6.047, "c": 8.47}, "sites": [["Mn", "4c", 0.25, 0.25, 0.25], ["Ga", "4a", 0, 0, 0], ["Ga", "4e", 0, 0.25, 0.6372], ["O", "8h", 0, 0.0011, 0.7672], ["O", "8i", 0.2351, 0.25, 0.9947]]}}, "notes_on_the_results": {"notes": ["Through its 6 O, Mn shares edges with 2 Mn and 4 Ga, and corners with 6 Ga. Through its 6 O, Ga1 shares edges with 4 Mn and 2 Ga, and corners with 6 Ga (Ga–O–Ga 124 to 127°). Through its 4 O, Ga2 shares corners with 6 Mn and 6 Ga (Ga–O–Ga 124 to 127°).", "The crystal lies 66 meV per atom above another structure of this formula, one built by analogy with a form of CoGa₂O₄, in space group Fd-3m. That structure has a formation energy of −2.165 eV per atom and 10.8 Å³ per atom, and is listed with 14 atoms in its primitive cell. On its own mesh of k-points, that structure's gap is 2.3 eV in r²SCAN+U (a full calculation may find another magnetic order, and a gap that differs by about 1 eV).", "The relaxed crystal is itself among the listed phases, one built by analogy with a form of FeGa₂O₄.", "Occupations of the d shells' natural orbitals, out of 1 for each spin, with U = 1.7 eV on Mn: Mn, majority 1.00, 0.99 × 4 and minority 0.11, 0.10, 0.04, 0.03, 0.02.", "The electrons with a U may settle in several states, and this is the lowest that a search found in this cell."]}, "run_times": {"relaxation_and_ground_state": ["The learned potential PET-OMat, first guess at the structure, which DFT may not use (14 atoms): 12 s on 4 vCPUs (AMD EPYC).", "r²SCAN+U single point, 7 runs (spin-polarised): from 12 s (14 atoms, 4×4×4 k-mesh) to 24 s (28 atoms, 24 k-points, light settings) on 4 vCPUs (Intel Xeon), summing to 2.1 min.", "r²SCAN+U single point, 9 runs (spin-polarised): from 10 s to 29 s (both of those: 28 atoms, 64 k-points, light settings) on 16 vCPUs (Intel Xeon), summing to 2.8 min.", "r²SCAN+U search for the lowest filling of the orbitals, 2 runs (spin-polarised, light settings): 28 s (14 atoms, 16 k-points) and 30 s (28 atoms, 8 k-points) on 4 vCPUs (Intel Xeon).", "r²SCAN+U relaxation, 2 runs (spin-polarised, 5 steps): 17 s (14 atoms, 5×5×5 k-mesh) and 23 s (28 atoms, 72 k-points) on 16 vCPUs (Intel Xeon).", "r²SCAN+U single point with band energies, 2 runs (28 atoms, 144 k-points, spin-polarised): 17 s (bands at 4 k-points) and 64 s (bands at 107 k-points) on 16 vCPUs (Intel Xeon).", "Together these used 90 vCPU-minutes."]}}